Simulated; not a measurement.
{"formula": "Rb2MgNpS4", "space_group": "P2/m", "property": "Bader charges", "method": {"name": "r²SCAN+rVV10, with Bader's analysis of the density", "program": "our DFT code", "known_error": "In our tests on over 100 crystals, our DFT code's and VASP's mean charges of an element differed by 0.01 e in the median, and by about 0.3 e at most, in perchlorates, where our DFT code's match a calculation with all the electrons."}, "notes": ["Sites are numbered by element in the order of the structure's list, and are given only where an element's atoms differ by 0.05 e or more.", "A Bader charge is not an oxidation state: in a salt it's usually smaller, and in an alloy it also counts how the atoms share the space.", "Our own script averages the atoms' charges, and gives any maximum of the density on a bond between two like atoms of a non-metal or metalloid to those atoms.", "The values leave out spin–orbit coupling.", "The remaining notes are on the crystal's structure and ground state.", "A partly filled 5f shell has several states in r²SCAN, and a calculation can end in one that is up to 0.1 eV per atom above the lowest, with another gap and another ranking of the magnetic orders.", "The ground state's moments on neptunium are the spins alone, without the orbital moments that spin–orbit coupling brings. The real moments on neptunium, and their order, may be quite different, or they may vanish.", "r²SCAN puts the filled 5f levels of neptunium too high and the empty ones too low, so the real gap may be much wider than r²SCAN's.", "With spin–orbit coupling a gap in r²SCAN+rVV10 is usually too narrow, so it needn't be nearer the real one than the gap without.", "r²SCAN+rVV10 can choose the wrong magnetic order, or give one to a crystal that really has none."], "structure": {"cell": {"a": 6.757, "b": 4.035, "c": 7.935, "beta": 107.02}, "sites": [["Rb", "1a", 0, 0, 0], ["Rb", "1e", 0.5, 0.5, 0], ["Mg", "1f", 0, 0.5, 0.5], ["Np", "1g", 0.5, 0, 0.5], ["S", "2m", 0.2291, 0, 0.6854], ["S", "2n", 0.2658, 0.5, 0.3074]], "relaxed_in": "r²SCAN+rVV10", "starting_structure": "a calculated one from the Alexandria database"}, "values": {"mean_charges_e": {"Rb": 0.79, "Mg": 1.71, "Np": 2.05, "S": -1.34}, "charges_of_unlike_sites_e": {"S1": -1.37, "S2": -1.3}, "mean_basin_volumes_Å3": {"Rb": 26.7, "Mg": 6.2, "Np": 19.1, "S": 32.0}}, "ground_state": {"method": "r²SCAN+rVV10", "program": "our DFT code", "energy_above_hull_meV_per_atom": 22, "magnetic_order": "antiferromagnetic"}, "run_times": {"this_property": ["Our DFT code, r²SCAN+rVV10 single point with Bader charges (16 atoms, 120 k-points, spin-polarised): 3.6 min on 16 vCPUs (Intel Xeon)."]}}